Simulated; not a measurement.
{"formula": "Zr6InC", "space_group": "R-3", "property": "electric field gradients and quadrupole couplings", "method": {"name": "r²SCAN", "program": "dft", "known_error": "In our tests on 74 crystals, none a known magnet or with a U, 83 quadrupole couplings lay typically 10% from the measured ones, but small ones can be far off, and in four salts with nearly degenerate d orbitals Fe's Mössbauer splittings were mostly 1.6 to 3 times too large."}, "notes": ["The gradients are for atoms at rest. Vzz is the tensor's principal value of largest size. A coupling is the size of eQVzz/h, for the isotope's tabulated quadrupole moment Q (Stone, IAEA, INDC(NDS)-0833, 2021).", "Spin–orbit coupling is left out, which can move the gradients at and beside In. In our tests it moved some heavy elements' by next to nothing, and Bi's in Bi₂Se₃ by over half.", "The gradients are those of the magnetic state, whose order, uneven filling of the orbitals or slight distortion can give a site a gradient or an asymmetry that the structure's symmetry forbids. Where it makes a site's atoms differ, the largest is given. An NQR line leaves out the hyperfine field of that order, which would split it."], "caution": "Some of these results are doubtful; see the notes after them.", "structure": {"cell": {"a": 8.648, "c": 7.805}, "sites": [["Zr", "18f", 0.0733, 0.245, 0.6616], ["In", "3a", 0, 0, 0], ["C", "3b", 0, 0, 0.5]], "relaxed_in": "r²SCAN", "starting_structure": "a calculated one from the Alexandria database"}, "values": {"sites": {"Zr": {"Vzz_1e21_V_per_m2": -8.89, "asymmetry": 0.25, "isotope": "91Zr", "quadrupole_coupling_size_MHz": 37.8, "highest_NQR_line_MHz": 11.2}, "In": {"Vzz_1e21_V_per_m2": 1.81, "asymmetry": 0.0, "Vzz_axis": "along c", "isotope": "115In", "quadrupole_coupling_size_MHz": 33.9, "highest_NQR_line_MHz": 5.64}, "C": {"Vzz_1e21_V_per_m2": 0.18, "asymmetry": 0.0}}}, "ground_state": {"method": "r²SCAN", "program": "dft", "energy_above_hull_meV_per_atom": 80, "magnetic_order": "ferromagnetic", "kind_of_order_is_decided_in_this_method": false}, "notes_on_the_results": {"notes": ["By Löwdin's projections, In's p orbital along the axis of Vzz holds 0.93 electrons, and the two across it 0.96 each on average. These counts move charge from anions to cations, so they compare only between sites with like neighbours, and to about 0.03 electron. In our tests an imbalance of under 0.2 electron followed the gradient poorly.", "At Zr and C, a coarser mesh of k-points may change the gradient by up to a quarter, or by 0.04 × 10²¹ V/m² where it is small.", "The remaining notes are on the crystal's structure and ground state.", "The magnetic order is undecided, since the lowest states are too close to rank with confidence. DFT often gives a metal weak moments that the real one lacks, so this one's may not be real."]}, "run_times": {"this_property": ["r²SCAN single point with electric field gradients, 2 runs (8 atoms, spin-polarised): 71 s (1,280 k-points) and 77 s (2,500 k-points) on 16 vCPUs (Intel Xeon).", "r²SCAN single point (8 atoms, 540 k-points, spin-polarised): 36 s on 16 vCPUs (Intel Xeon).", "Together these used 49 vCPU-minutes."]}}